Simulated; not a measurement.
{"formula": "SiC", "space_group": "P6_3mc", "property": "a dopant's or impurity's charge states, levels and formation energy", "of": {"defect": "P on C's site", "site": ["C", "2a", 0, 0, 0.1874]}, "series": ["Guests on C's site in SiC (P6_3mc)", "P on C's site in different crystals"], "results": {"r²SCAN": {"method": {"name": "r²SCAN supercell at one k-point, searched from several starting structures in PBEsol, corrected for its size, and set against HSE06's band edges, with the energies of the states that are stable or nearly so from a larger supercell of 184 atoms", "program": "VASP 6.6.1 for the supercells and the alignment of the band edges, and our DFT code for the host's permittivities, gap in HSE06 and competing phases, with our own scripts for the search, the relaxations and the size correction", "known_error": "As it's run here, 16 levels of single donors were 0.12 eV from measured ones on average, or 39% of their mean depth. It gave no value for 4 more, which may be the harder ones. The tests of the method as it's run here weren't blind: the calculation, and our rules for which values count, were refined after results on those cases had been seen, though nothing was fitted to them. With earlier builds and no larger supercell, a blind test missed our pass mark on 20 donors, whose depths were 0.15 eV from measured ones on average (75% of the mean depth). Formation energies were checked only for 8 interstitial 3d metals in Si, and were 0.43 eV (16%) from measured ones on average, and mostly too low.", "formation_energies": "They are VASP's, all shifted by under 0.01 eV, which is our DFT code's difference from it on single points at a charge of +1, each with its own elements. That is because VASP's PAW files here are lighter."}, "values": {"host_band_gap_in_HSE06_eV": 3.14, "stable_charges": [1, 0], "further_charges_may_be_stable": true, "transition_levels": [{"charges": "+1/0", "rests_on": "a hydrogen-like model with r²SCAN's band mass", "above_valence_band_eV": 3.09, "below_conduction_band_eV": 0.05, "kind": "shallow donor"}], "formation_energy_with_fermi_level_at_valence_band_top_eV": {"+1": -0.03, "0": 3.06}, "formation_energy_with_fermi_level_in_mid_gap_eV": 1.54, "growth_for_these_energies": {"favours_the_defect": "most", "chemical_potentials_from_elements_at_0_K_eV": {"P": -0.11, "C": -0.34}, "in_equilibrium_with": ["solid SiP from the Materials Project"]}}, "bader_charges": {"method": "Bader's partition of r²SCAN's density in our DFT code, on VASP's structures and spins, in units of e. They are usually much smaller than formal charges.", "by_the_cell's_charge": {"+1": {"guest": -2.18, "atom_that_it_replaces": -2.89, "nearest_neighbours": [{"element": "Si", "count": 4, "mean_charge": 2.84, "in_the_perfect_crystal": 2.89}]}}}, "second_code": {"method": "Our DFT code repeated the stable states in r²SCAN as single points on VASP's structures and spins, with its own PAW files and its own energies of the elements. It then searched each for a lower electronic state, with the spin free and the atoms held. The structures, the band edges, any change in a larger supercell and any hydrogen-like estimate are taken from the first calculation, so those aren't checked.", "formation_energy_from_the_elements_in_mid_gap": {"VASP_eV": 1.77, "dft_eV": 1.77, "difference_as_percent": 0.0}, "search_by_charge": {"+1": "It found no state more than 0.05 eV lower."}}}, "HSE06": {"method": {"name": "HSE06 supercell at one k-point, with the atoms relaxed from where r²SCAN left them after a search in PBEsol, and corrected for its size, with r²SCAN's changes of energy in a larger supercell of 184 atoms", "program": "Our DFT code, after the semilocal runs in VASP 6.6.1, with our own scripts for the search, the relaxations and the size correction", "known_error": "As it's run here, 19 levels of single donors were 0.10 eV from measured ones on average, or 32% of their mean depth. It gave no value for 1 more, which may be the harder ones. The tests of the method as it's run here weren't blind: the calculation, and our rules for which values count, were refined after results on those cases had been seen, though nothing was fitted to them. With an earlier build of VASP, no larger supercell and the atoms held, a blind test missed our pass mark on 20 donors, whose depths were 0.13 eV from measured ones on average (59% of the mean depth)."}, "values": {"host_band_gap_eV": 3.14, "stable_charges": [1, 0], "further_charges_may_be_stable": true, "transition_levels": [{"charges": "+1/0", "above_valence_band_eV": 3.08, "below_conduction_band_eV": 0.05, "doubt": "One of its states may have a widely spread carrier, so it is less sure"}]}}, "DD-RSH-CAM": {"method": {"name": "DD-RSH-CAM supercell at one k-point, with the atoms relaxed from where r²SCAN left them after a search in PBEsol, and corrected for its size, with r²SCAN's changes of energy in a larger supercell of 184 atoms", "program": "Our DFT code, after the semilocal runs in VASP 6.6.1, with our own scripts for the search, the relaxations and the size correction", "known_error": "As it's run here, 20 levels of single donors were 0.15 eV from measured ones on average, or 50% of their mean depth, and mostly too deep. The tests of the method as it's run here weren't blind: the calculation, and our rules for which values count, were refined after results on those cases had been seen, though nothing was fitted to them. With an earlier build of VASP, no larger supercell and the atoms held, a blind test missed our pass mark on 17 donors, whose depths were 0.19 eV from measured ones on average (79% of the mean depth)."}, "values": {"stable_charges": null, "transition_levels": null}}}, "agreement": "The functionals r²SCAN and HSE06 agree that this defect can turn positive (a donor level), and that it is stable at a charge of +1 and 0. A level counts here however deep it is, and needn't dope the crystal. Further charges may be stable in each. The defect has no settled list of charges in DD-RSH-CAM. The one level that can be compared is (+1/0): r²SCAN and HSE06 put it 98% and 98% of the way up their gaps, and differ by under 1% of the gap. In r²SCAN it is taken as shallow, with a hydrogen-like model's depth. Levels that aren't settled in DD-RSH-CAM are left out of this comparison, and may differ more. These results aren't independent: the hybrids start from r²SCAN's structures and spins, or from each other's, and try no other charge, and r²SCAN takes HSE06's band edges.", "formation_energy_from_the_elements_in_mid_gap": {"about": "The guest comes from its element at 0 K, and any atom that it replaces returns to its own, so no compound limits their chemical potentials. The Fermi level is in the middle of HSE06's gap, and each method has its own lowest charge there. The elements have r²SCAN's structures and magnetic orders in each method, but for weak moments and moves worth under 0.05 eV, and any change that r²SCAN found in a larger supercell is added in each. Unless it's noted otherwise, the r²SCAN and rev-vdW-DF2 values are VASP's, shifted by our DFT code's difference from it on single points in r²SCAN. The HSE06 value comes from the same code and supercells as its levels, with no dispersion forces. The rev-vdW-DF2 value comes from single points in VASP on r²SCAN's structures and spins, at each charge within 0.5 eV of the lowest in r²SCAN. HSE06's and rev-vdW-DF2's formation energies haven't been checked against measurements.", "r²SCAN": {"program": "VASP, shifted towards our DFT code", "charge": 1, "energy_eV": 1.77}, "HSE06": {"program": "our DFT code", "charge": 1, "energy_eV": 1.7, "by_charge_with_fermi_level_at_valence_band_top_eV": {"+1": 0.13, "0": 3.22}}, "rev-vdW-DF2": {"program": "VASP, shifted towards our DFT code", "charge": 1, "energy_eV": 1.9}, "agreement": {"on_the_sign": "they agree", "spread_eV": 0.2, "spread_as_percent_of_the_mean_size": 11}}, "explaining_quantities": {"about": "These are for the first supercell, and the charges that came out stable, except those whose energy is only an estimate. Each functional relaxes from the last one's structure, and stops once it's predicted to gain under 8 meV more (16 in r²SCAN, after its first step), so distances may be a few hundredths of an Å off its own minimum, or still the last one's. One k-point can split bonds that should be equal, by as much as 6% for a soft centre in a narrow gap, and so a splitting of that size doesn't show a real distortion. A guest's move off its site may be false too. Orbitals are Kohn–Sham ones at the supercell's one k-point, which misses the band edges, and count from that functional's own valence-band top with no correction for the cell's charge, so they aren't transition levels. The nearest atoms needn't all be bonded.", "host_band_edges_on_r²SCAN's_structure_with_the_mean_potentials_aligned": {"r²SCAN": {"valence_band_top_eV": 0.0, "conduction_band_bottom_eV": 2.61}, "HSE06": {"valence_band_top_eV": -0.48, "conduction_band_bottom_eV": 2.66}}, "host_static_permittivity_in_r²SCAN_principal_values": [9.8, 9.8, 10.4], "r²SCAN": {"moments_and_shares": "within VASP's atomic spheres", "nearest_atoms_of_the_replaced_atom_Å": {"Si": [1.89, 1.89, 1.89, 1.89]}, "by_charge": {"+1": {"no_atom_moved_in_this_functional": true, "nearest_atoms_Å": {"Si": [2.15, 2.15, 2.15, 2.15]}, "guest_off_its_site_Å": 0.03, "largest_move_of_a_host_atom_Å": 0.29, "the_cell's_moment_μB": 0, "highest_filled_orbital": {"eV": -0.18, "percent_on_the_guest": 3}, "lowest_empty_orbital": {"eV": 2.86, "percent_on_the_guest": 3}}}}, "HSE06": {"moments_and_shares": "Hirshfeld's and Voronoi's, in our DFT code", "nearest_atoms_of_the_replaced_atom_Å": {"Si": [1.89, 1.89, 1.89, 1.89]}, "by_charge": {"+1": {"no_atom_moved_in_this_functional": true, "nearest_atoms_Å": {"Si": [2.15, 2.15, 2.15, 2.15]}, "guest_off_its_site_Å": 0.03, "largest_move_of_a_host_atom_Å": 0.29, "the_cell's_moment_μB": 0, "highest_filled_orbital": {"eV": -0.19, "percent_on_the_guest": 2}, "lowest_empty_orbital": {"eV": 3.4, "percent_on_the_guest": 2}}, "0": {"nearest_atoms_Å": {"Si": [2.15, 2.16, 2.16, 2.16]}, "guest_off_its_site_Å": 0.01, "largest_move_of_a_host_atom_Å": 0.27, "the_cell's_moment_μB": 1, "moment_on_the_guest_μB": 0.02, "highest_filled_orbital": {"eV": 3.03, "percent_on_the_guest": 2}, "lowest_empty_orbital": {"eV": 3.44, "percent_on_the_guest": 1}}}}, "DD-RSH-CAM": {"moments_and_shares": "Hirshfeld's and Voronoi's, in our DFT code", "nearest_atoms_of_the_replaced_atom_Å": {"Si": [1.89, 1.89, 1.89, 1.89]}, "by_charge": {"+1": {"is_settled": false, "no_atom_moved_in_this_functional": true, "nearest_atoms_Å": {"Si": [2.15, 2.15, 2.15, 2.15]}, "guest_off_its_site_Å": 0.03, "largest_move_of_a_host_atom_Å": 0.29, "the_cell's_moment_μB": 0, "highest_filled_orbital": {"eV": -0.2, "percent_on_the_guest": 2}, "lowest_empty_orbital": {"eV": 3.61, "percent_on_the_guest": 2}}, "0": {"is_settled": false, "nearest_atoms_Å": {"Si": [2.15, 2.16, 2.16, 2.16]}, "guest_off_its_site_Å": 0.01, "largest_move_of_a_host_atom_Å": 0.27, "the_cell's_moment_μB": 1, "moment_on_the_guest_μB": 0.02, "highest_filled_orbital": {"eV": 2.96, "percent_on_the_guest": 2}, "lowest_empty_orbital": {"eV": 3.65, "percent_on_the_guest": 1}}}}}, "structure": {"host": {"relaxed_in": "r²SCAN", "relaxed_by": "our DFT code", "cell": {"a": 3.078, "c": 10.077}, "sites": [["Si", "2a", 0, 0, 0], ["Si", "2b", "1/3", "2/3", 0.2501], ["C", "2a", 0, 0, 0.1874], ["C", "2b", "1/3", "2/3", 0.4381]], "starting_structure": "a calculated one from the Alexandria database"}, "defect_in_r²SCAN": {"supercell_vectors_Å": [[0.0, 0.0, 10.077], [9.233, 5.331, 0.0], [0.0, 10.662, 0.0]], "the_16_nearest_atoms_from_the_guest_by_charge_Å": {"+1": [["Si", 1.75, -1.01, 0.74], ["Si", 0.0, 2.02, 0.74], ["Si", -1.75, -1.01, 0.74], ["Si", 0.0, 0.0, -2.15], ["C", -1.57, 0.91, -2.53], ["C", 0.0, -1.81, -2.53], ["C", 1.57, 0.91, -2.53], ["C", -3.13, 0.0, 0.02], ["C", -1.56, -2.71, 0.02], ["C", 1.57, 2.71, 0.02], ["C", 1.56, -2.71, 0.02], ["C", 3.13, 0.0, 0.02], ["C", -1.56, 2.71, 0.02], ["C", -1.56, -0.9, 2.59], ["C", 0.0, 1.81, 2.59], ["C", 1.57, -0.9, 2.59]]}}}, "notes": {"on all the methods": ["Charges from +1 to −1 were calculated, in a supercell of 96 atoms whose images lie 10.1 Å apart. There, at one mean-value k-point, away from Γ, VASP relaxed 26 defect structures with PBEsol, and then, with r²SCAN, the best at each charge that the defect held. A relaxation stops, often at its first step in the second functional, once it is predicted to gain under 4 meV more in the first or 8 meV in the second (16 after its first step), and that gain is counted. One that runs out of steps may have up to 50 meV left. The size correction (after Kumagai and Oba) uses a static permittivity of 9.8 to 10.4 by axis. Of the structures in PBEsol, 4 began from random distortions on the reported site, at a charge of +1. Where PBEsol left other forms near the best there, the lowest few were relaxed in r²SCAN too. That stage found no clearly lower state that is counted. Each of two sites of C had its own search through the charges. The numbers here are for the site C1, on which the defect costs least in r²SCAN, to within 0.05 eV, at a charge of +1.", "An element's sites are numbered in the order in which the structure lists them.", "Every value leaves out spin–orbit coupling, which in r²SCAN hardly changes the host's gap.", "The host was relaxed with its symmetry kept. On a coarser k-mesh that both codes took, VASP's gap with the supercell's PAW files differs from our DFT code's in HSE06 by +0.004 eV (+0.1%), and in DD-RSH-CAM by +0.027 eV (+0.8%).", "DD-RSH-CAM's share of exact exchange comes from the electronic permittivity in r²SCAN, and wasn't made self-consistent. Fitted to the screening in the random-phase approximation on r²SCAN's bands, its inverse range is 1.45 Å⁻¹.", "The search can still miss a lower structure. In 91 settled defects of a random sample, twelve further random starting structures at each charge that they held lowered the least energy at some Fermi level by over 0.1 eV in 11, in r²SCAN's first supercell. The median of those falls was 0.4 eV (17% of the gap), and the largest 1.9 eV. Counting unstable charges too, 27 of 424 states fell by over 0.1 eV. This record's values include no such further random structures.", "To scale any error here, 0.1 eV is 3.2% of this crystal's gap in HSE06. The tests and other runs of ours that the methods' notes cite mostly used earlier builds of the programs."], "on r²SCAN": ["Aligned by the mean electrostatic potential, HSE06's valence-band top lies 0.48 eV below r²SCAN's, and its conduction-band bottom 0.05 eV above r²SCAN's, whose gap is 2.61 eV with the supercell's settings. Unless it is said below, a deep level stays put while those edges move, so its depth changes by that edge's shift.", "With r²SCAN, VASP also relaxed the states that are stable or nearly so in a larger supercell, of 184 atoms whose images lie 13.0 Å apart, and corrected them likewise. That changed their energies by −0.04 eV at +1. The results include those changes, while the structures are the first cell's. Any other charge takes the change of the nearest one that was repeated. Counting from the valence-band top, the first cell alone gave (+1/0) shallow, about 0.048 eV from the conduction-band bottom by a hydrogen-like model.", "The level (+1/0) is shallow: no deeper state of its electron was found by a search that began in PBEsol, and a hydrogen-like model with a calculated band mass of 0.35 free-electron masses binds it by roughly 0.048 eV.", "At a charge of +1, it has 4 Si at 2.15 Å, where C had 4 Si at 1.89 Å.", "At a charge of −1 the extra electrons spread widely from each of the search's usual starting structures that settled in PBEsol, whose conduction band lies too low. So three distorted starting structures were relaxed again at a k-point where that band lies 0.77 eV higher. None gave a settled structure with those electrons localised in the gap. A DX centre isn't ruled out.", "The levels on the other site are only for information, and are from r²SCAN's energies in the first supercell, counted from HSE06's valence-band top. On C2 it costs as much in mid-gap, and has (+1/0) shallow, about 0.048 eV from the conduction-band bottom by a hydrogen-like model.", "With the Fermi level less than 0.03 eV above the valence-band top its energy is below zero, so it would form until it had pushed the Fermi level back.", "The supercell's shape and volume were held, and the strain around this P reaches its images, so the formation energies may be too high or too low.", "HSE06 often makes so wide a gap too narrow, by a few tenths of an eV or, in the widest, by over 2 eV, so levels may lie further from one edge or both than is given, and one just inside the true gap may be missed. The edges' error also passes into the formation energies of charged states, and of those with a shallow or localised carrier.", "The chemical potentials rest on energies at 0 K in r²SCAN, by our DFT code, of the elements, the host and any competing phases, each relaxed within its symmetry and searched for lower magnetic states in small cells. Those phases were picked from lists of known and predicted crystals by earlier calculations and learned potentials' estimates, so one may have been missed. Unmeasured cells that seem to be only the host with a little of the guest weren't counted.", "The formation energy depends only on the difference between the two chemical potentials, and other pairs may give the same.", "Only the nearest neighbours are listed, so longer bonds may be left out."], "on HSE06": ["Our DFT code then relaxed the perfect cell and two of the defect's structures in HSE06, on the same lattice. The perfect cell's atoms hardly moved. The valence-band top and the gap of 3.14 eV are HSE06's by our DFT code for the crystal's own cell, whose atoms were relaxed likewise, but on a k-mesh and with its symmetry kept. That hardly changed the gap.", "A carrier is widely spread in the hybrid. Such an electron's level is less sure.", "At each structure's end our DFT code searched for a lower electronic state, with the net spin free. The atoms were held in that search, so it can miss a state that is lower only once they have moved. For the states that count it found none more than 0.03 eV lower.", "With r²SCAN, VASP also relaxed the states that are stable or nearly so in a larger supercell, of 184 atoms whose images lie 13.0 Å apart, and corrected them likewise. That changed their energies by −0.04 eV at +1. HSE06 wasn't run in that cell, and its energies at those charges are given the same changes. Any other charge takes the change of the nearest one that was repeated.", "As the Fermi level rises through the gap, the defect's charge goes from +1 to 0. (+1/0) lies 3.08 eV above the valence-band top and 0.05 eV below the conduction-band bottom. No negative state was found to be stable in the gap.", "Counting from the valence-band top, the study from r²SCAN's energies, in the same gap, has (+1/0) shallow, about 0.048 eV from the conduction-band bottom by a hydrogen-like model.", "At a charge of +1, it has 4 Si at 2.15 Å, where C had 4 Si at 1.89 Å. At a charge of 0, with one unpaired electron, it has 4 Si at 2.16 Å, where C had 4 Si at 1.89 Å.", "The defect's own relaxation in HSE06 gained 0.00 eV at +1 and 0.01 eV at 0. At a charge of 0 a carrier has a wide orbital, which in so small a cell gains up to 0.13 eV too much by exchange with itself, so it may be bound that much less.", "At a charge of −1 the extra electrons spread widely from each of the search's usual starting structures that settled in PBEsol, whose conduction band lies too low. So three distorted starting structures were relaxed again at a k-point where that band lies 0.77 eV higher. None gave a settled structure with those electrons localised in the gap. A DX centre isn't ruled out.", "The levels on the other site are only for information, and are from r²SCAN's energies in the first supercell, counted from HSE06's valence-band top. On C2 it costs as much in mid-gap, and has (+1/0) shallow, about 0.048 eV from the conduction-band bottom by a hydrogen-like model.", "HSE06 often makes so wide a gap too narrow, by a few tenths of an eV or, in the widest, by over 2 eV, so levels may lie further from one edge or both than is given, and one just inside the true gap may be missed.", "Only the nearest neighbours are listed, so longer bonds may be left out."], "on DD-RSH-CAM": ["Our DFT code then relaxed the perfect cell and two of the defect's structures in DD-RSH-CAM, on the same lattice. The perfect cell's atoms hardly moved. The valence-band top and the gap of 3.34 eV are DD-RSH-CAM's by our DFT code for the crystal's own cell, whose atoms were relaxed likewise, but on a k-mesh and with its symmetry kept. That hardly changed the gap. DD-RSH-CAM's share of exact exchange falls from 100% at short range to 15% at long range, which is the inverse of the crystal's electronic permittivity, and is half way between at 0.3 Å.", "At each structure's end our DFT code searched for a lower electronic state, with the net spin free. The atoms were held in that search, so it can miss a state that is lower only once they have moved. For the states that count it found none more than 0.03 eV lower.", "With r²SCAN, VASP also relaxed the states that are stable or nearly so in a larger supercell, of 184 atoms whose images lie 13.0 Å apart, and corrected them likewise. That changed their energies by −0.04 eV at +1. DD-RSH-CAM wasn't run in that cell, and its energies at those charges are given the same changes. Any other charge takes the change of the nearest one that was repeated.", "Its levels in DD-RSH-CAM aren't settled, since at a charge of 0 a carrier has a wide orbital, which in so small a cell gains up to 0.3 eV too much by exchange with itself.", "Counting from the valence-band top, the study from r²SCAN's energies, in HSE06's gap of 3.1 eV, has (+1/0) shallow, about 0.048 eV from the conduction-band bottom by a hydrogen-like model.", "These further numbers aren't settled. By DD-RSH-CAM's own states, at +1 and 0, (+1/0) lies 0.18 eV below the conduction-band bottom. The energy of so spread an electron depends on the cell. At its one k-point, the perfect crystal's lowest empty level lies 0.41 eV above the conduction-band bottom, and the electron gains up to 0.27 eV by exchange with itself."]}, "run_times": ["HSE06 single point, with a search for lower states, in our DFT code (96 atoms): 147 s on 8 vCPUs (AMD EPYC).", "HSE06 relaxation, with a search for lower states, in our DFT code, 3 runs (96 atoms): 65 to 377 s each on 8 vCPUs (AMD EPYC, Intel Xeon).", "HSE06 band edges of the host in our DFT code, 2 runs (8 atoms): 6 to 9 s each on 16 vCPUs (AMD EPYC).", "HSE06 relaxation of the host's own cell in our DFT code (8 atoms): 11 s on 8 vCPUs (AMD EPYC).", "DD-RSH-CAM single point, with a search for lower states, in our DFT code (96 atoms): 237 s on 8 vCPUs (AMD EPYC).", "DD-RSH-CAM relaxation, with a search for lower states, in our DFT code, 3 runs (96 atoms): 75 to 517 s each on 8 vCPUs (AMD EPYC).", "DD-RSH-CAM band edges of the host in our DFT code, 2 runs (8 atoms): 7 to 9 s each on 16 vCPUs (AMD EPYC).", "DD-RSH-CAM relaxation of the host's own cell in our DFT code (8 atoms): 19 s on 8 vCPUs (AMD EPYC).", "HSE06 single point of a reference in our DFT code, 2 runs (4 atoms): 16 s each on 8 vCPUs (AMD EPYC).", "r²SCAN single point, with a search for lower states, in our DFT code, 2 runs (96 atoms): 26 to 39 s each on 8 vCPUs (AMD EPYC).", "r²SCAN single point of a reference in our DFT code, 2 runs (4 atoms): 3 to 4 s each on 8 vCPUs (AMD EPYC)."]}